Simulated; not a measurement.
{"formula": "HfTiCu3", "space_group": "P4/nmm", "property": "magnetic moments under pressure", "method": {"name": "r²SCAN, from cells of slightly less and more volume with the shape and atoms relaxed, at 0 K", "program": "dft", "known_error": "In our tests of r²SCAN on three strongly magnetic metals, the net moment's fall with pressure was within 12% of the measured one in two of them, but three times too small in YFe₂, and in 29 crystals whose d ln m/d ln V was 1 or more, another meta-GGA found no magnetic order in half, and typically differed by a factor of two in the rest."}, "notes": ["The values leave out spin–orbit coupling."], "caution": "The crystal's structure or ground state is in some doubt; see the notes after the results.", "structure": {"origin_choice": 2, "cell": {"a": 3.197, "c": 14.257}, "sites": [["Hf", "2c", 0.25, 0.25, 0.1506], ["Ti", "2c", 0.25, 0.25, 0.5583], ["Cu", "2c", 0.25, 0.25, 0.3437], ["Cu", "2c", 0.25, 0.25, 0.743], ["Cu", "2c", 0.25, 0.25, 0.9584]], "relaxed_in": "r²SCAN", "starting_structure": "a calculated one, made by putting other elements into a structure from the Materials Project or the Crystallography Open Database and relaxing it with the learned potential PET-OMat"}, "values": {"log_moment_slope_with_log_volume": 0.39, "hydrostatic_bulk_modulus_GPa": 146}, "ground_state": {"method": "r²SCAN", "program": "dft", "energy_above_hull_meV_per_atom": 34, "magnetic_order": "antiferromagnetic", "kind_of_order_is_decided_in_this_method": false}, "notes_on_the_results": {"notes": ["With 2% less and more volume (steps of 0.02 in ln V), and the shape and atoms relaxed, in the same magnetic order, the pressure changes by +3.04 and −2.79 GPa, which is a bulk modulus of 146 GPa. Each 1% of volume changes a by 0.35% and c by 0.29%.", "The integral of the spin density's size, which is 0.08 μB per atom, changes by −0.80% when squeezed and by +0.74% when stretched, so d ln m/d ln V is 0.39.", "The remaining notes are on the crystal's structure and ground state.", "The magnetic order is undecided, since the lowest states are too close to rank with confidence. Only some starts reach its moments, and DFT often gives such a metal moments that the real one lacks, so this one's may not be real."]}, "run_times": {"this_property": ["r²SCAN relaxation in a fixed cell, 5 runs (10 atoms, 676 k-points, spin-polarised): from 39 s (1 step) to 1.9 min (3 steps) on 16 vCPUs (Intel Xeon), summing to 6.0 min."]}}